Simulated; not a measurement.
{"formula": "Na2Po", "space_group": "Fm-3m", "property": "relaxed structure and formation energy", "method": {"name": "r²SCAN+rVV10", "program": "our DFT code", "known_error": "On compounds with a large volume per atom in our tests, it missed measured formation enthalpies by 0.06 eV per atom and volumes by 1.7% on average."}, "notes": ["A learned potential took the relaxation's first steps, and DFT finished it. No distortion of lower symmetry was looked for, except any that an order of spins or orbitals brings, so the crystal may be unstable against one.", "The values with spin–orbit coupling rest on a further run, with no atom moved. All the others leave it out. In our tests on six compounds, our DFT code and VASP differed by 0.01 eV per atom on average in the coupling's effect on the formation energy.", "The hull is built from a list of measured and predicted phases of these elements, in the same method. Most of those were relaxed by a learned potential and then loosely by DFT, which in a few left the potential's cell as it was.", "Without spin–orbit coupling, which lowers free atoms of Tl, Pb, Bi and Po, the cohesive energy is too high.", "The density takes Po's mass number as 209.", "Nearly all the compounds of Po from which the hull is built are copies of like elements' compounds, so a missing competing phase is likelier than usual.", "Polonium has no stable isotope, so this crystal is radioactive.", "Without spin–orbit coupling, the gap in r²SCAN+rVV10 of a compound of Pb, Bi or Po can be far wider than the real one, as it is in PbTe and Bi₂Te₃.", "With spin–orbit coupling a gap in r²SCAN+rVV10 is usually too narrow, so it needn't be nearer the real one than the gap without."], "values": {"formation_energy_eV_per_atom": -0.943, "energy_above_hull_meV_per_atom": 0, "cohesive_energy_eV_per_atom": 2.51, "band_gap_eV": 1.79, "gap_is_direct": true, "least_direct_gap_eV": 1.79, "density_g_per_cm3": 4.15, "volume_Å3_per_atom": 33.99, "magnetic_order": "none", "formation_energy_with_spin_orbit_eV_per_atom": -0.872, "band_gap_with_spin_orbit_eV": 1.13, "least_direct_gap_with_spin_orbit_eV": 1.13, "dimensions_of_bonding": 3, "is_polar": false, "nearest_neighbours_Å": {"Na–Po": 3.21}, "neighbours": {"Na": "4 Po at 3.21 Å and 6 Na at 3.71 Å", "Po": "8 Na at 3.21 Å [cube]"}, "lowest_mixture_of_other_formulas": [{"formula": "Na5Po3", "space_group": "I4/mcm", "share_of_atoms": 0.533, "formation_energy_eV_per_atom": -0.865, "structure_is_by_analogy": true}, {"formula": "Na5Po2", "space_group": "Ibam", "share_of_atoms": 0.467, "formation_energy_eV_per_atom": -0.705, "structure_is_by_analogy": true}], "energy_above_that_mixture_meV_per_atom": -152}, "measured": ["Measured: density 4.08 g/cm³ (fluorite type, calculated from lattice parameter)."], "structure": {"cell": {"a": 7.416}, "sites": [["Na", "8c", 0.25, 0.25, 0.25], ["Po", "4a", 0, 0, 0]], "relaxed_in": "r²SCAN+rVV10", "before_relaxation": {"source": "a guess, made by putting other elements into another crystal's structure, with its cell estimated from like compounds, by learned potentials and a fit to DFT's volumes", "space_group": "Fm-3m", "cell": {"a": 7.438}, "sites": [["Na", "8c", 0.25, 0.25, 0.25], ["Po", "4a", 0, 0, 0]]}}, "notes_on_the_results": {"notes": ["The formation energy is relative to bcc Na and simple cubic Po.", "Another structure of this formula, one built by analogy with a form of Na₂S, in space group Pnma, lies 11 meV per atom above the crystal.", "The relaxed crystal is itself among the listed phases, one built by analogy with a form of Na₂Te.", "No moments survive from a start with parallel spins.", "The band gap is direct, at Γ."]}, "run_times": {"relaxation_and_ground_state": ["The learned potential PET-MAD, first guess at the structure, which DFT may not use (3 atoms): 5 s on 4 vCPUs (AMD EPYC).", "Our DFT code, r²SCAN+rVV10 single point, 3 runs (3 atoms): from 4 s (4×4×4 k-mesh) to 10 s (5×5×5 k-mesh, spin-polarised) on 4 vCPUs (AMD EPYC), summing to 20 s.", "Our DFT code, r²SCAN+rVV10 relaxation (3 atoms, 5×5×5 k-mesh, 6 steps): 18 s on 4 vCPUs (AMD EPYC).", "Our DFT code, r²SCAN+rVV10 single point with band energies, 2 runs (3 atoms, 5×5×5 k-mesh): 3 s (bands at 2 k-points) and 6 s (bands at 29 k-points) on 4 vCPUs (AMD EPYC).", "Our DFT code, r²SCAN+rVV10+SOC single point with band energies (3 atoms, 4×4×4 k-mesh, bands at 6 k-points): 13 s on 4 vCPUs (AMD EPYC).", "Our DFT code, r²SCAN+rVV10+SOC single point with band energies (3 atoms, 4×4×4 k-mesh, with a search for the band edges over many further k-points): 10 s on 16 vCPUs (AMD EPYC).", "Together these used 7.0 vCPU-minutes."]}}